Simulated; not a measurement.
{"formula": "LiZn(CO3)(OH)", "space_group": "Pmn2_1", "property": "relaxed structure and formation energy", "method": {"name": "r²SCAN", "program": "dft", "known_error": "On oxides and halides in our tests, it missed measured formation enthalpies by 0.07 eV per atom and volumes by 1% on average. Its competing phases and elements may have used one too. Put on one zero, their energies agreed within 0.13 meV per atom in nine of ten, but about one magnetic run in fifty ended in another state."}, "notes": ["A learned potential took the relaxation's first steps, and DFT finished it. No distortion of lower symmetry was looked for, except any that an order of spins or orbitals brings, so the crystal may be unstable against one.", "The hull is built from a list of measured and predicted phases of these elements, in the same method. Most of those were relaxed by a learned potential and then loosely by DFT, which in a few left the potential's cell as it was.", "A label such as O1 counts that element's sites, in the structure's order.", "Our list of phases has no other structure of this formula, so none was compared.", "The gap in r²SCAN is typically 20 to 30% too narrow, by our tests."], "structure": {"cell": {"a": 3.305, "b": 5.292, "c": 9.531}, "sites": [["Li", "2a", 0, 0.1668, 0], ["Zn", "2a", 0, 0.4295, 0.338], ["H", "2a", 0, 0.6283, 0.029], ["C", "2a", 0, 0.9413, 0.2715], ["O", "2a", 0, 0.1485, 0.1996], ["O", "2a", 0, 0.5258, 0.9436], ["O", "2a", 0, 0.728, 0.2079], ["O", "2a", 0, 0.9549, 0.4061]], "relaxed_in": "r²SCAN", "before_relaxation": {"source": "a calculated one from the Open Quantum Materials Database", "space_group": "Pmn2_1", "cell": {"a": 3.259, "b": 5.268, "c": 9.516}, "sites": [["Li", "2a", 0, 0.1656, 0], ["Zn", "2a", 0, 0.4233, 0.3454], ["H", "2a", 0, 0.6269, 0.0418], ["C", "2a", 0, 0.9418, 0.272], ["O", "2a", 0, 0.1493, 0.1981], ["O", "2a", 0, 0.5247, 0.9537], ["O", "2a", 0, 0.7234, 0.2105], ["O", "2a", 0, 0.9616, 0.4078]]}}, "values": {"formation_energy_eV_per_atom": -1.658, "energy_above_hull_meV_per_atom": 0, "cohesive_energy_eV_per_atom": 4.7, "band_gap_eV": 4.51, "gap_is_direct": true, "least_direct_gap_eV": 4.51, "density_g_per_cm3": 2.98, "volume_Å3_per_atom": 10.42, "magnetic_order": "none", "dimensions_of_bonding": 3, "is_polar": true, "nearest_neighbours_Å": {"H–O": 0.98, "C–O": 1.28, "Li–O": 1.9, "Zn–O": 1.95}, "neighbours": {"Li": "4 O (1 at 1.90, 1 at 1.97 and 2 at 1.99 Å) [LiO₄ tetrahedron, angles 101 to 116°]", "Zn": "5 O (4 at 1.95 to 2.01 and 1 at 2.59 Å) [1 more O at 2.85 Å]", "H": "1 O at 0.98 Å, facing 1 O at 1.79 Å (O–H···O 163°)", "C": "3 O (2 at 1.28 and 1 at 1.29 Å)", "O1": "1 C at 1.29 Å, 1 Li at 1.90 Å and 1 Zn at 1.99 Å", "O2": "1 H at 0.98 Å, 2 Zn at 1.95 Å and 1 Li at 1.97 Å", "O3": "1 C at 1.28 Å and 1 Zn at 2.01 Å (C–O–Zn 114°)", "O4": "1 C at 1.28 Å, 2 Li at 1.99 Å and 1 Zn at 2.59 Å"}, "shortest_distances_of_other_pairs_Å": {"Zn–C": 2.66, "Li–Zn": 3.11, "Li–Li": 3.31, "Zn–Zn": 3.31}, "lowest_mixture_of_other_formulas": [{"formula": "Zn7(CO3)2(OH)10", "space_group": "C2/c", "share_of_atoms": 0.438, "formation_energy_eV_per_atom": -1.372, "structure_is_from": "the Materials Project"}, {"formula": "Li2CO3", "space_group": "C2/c", "share_of_atoms": 0.375, "formation_energy_eV_per_atom": -2.024, "structure_is_from": "the Materials Project"}, {"formula": "ZnCO3", "space_group": "R-3c", "share_of_atoms": 0.188, "formation_energy_eV_per_atom": -1.574, "structure_is_from": "the Materials Project"}], "energy_above_that_mixture_meV_per_atom": -4}, "notes_on_the_results": {"notes": ["Through its 4 O, Li shares corners with 2 Li (Li–O–Li 113°), 5 Zn and 3 C. Through its 5 O, Zn shares an edge with 1 C, and corners with 5 Li, 2 Zn (Zn–O–Zn 116°) and 1 C. Through its 3 O, C shares an edge with 1 Zn, and corners with 3 Li and 1 Zn.", "The formation energy is relative to bcc Li, hcp Zn, H₂ molecules, graphite and O₂ molecules.", "The relaxed crystal is itself among the listed phases, one from our own calculations.", "No moments survive from a start with parallel spins.", "The band gap is direct, at Γ. The valence bands are as high at a point near k = (0.22, 0, 0), to within 0.01 eV. Here k is in the reciprocal axes of the conventional cell."]}, "run_times": {"relaxation_and_ground_state": ["r²SCAN single point, 2 runs (16 atoms): 14 s (60 k-points, spin-polarised) and 19 s (240 k-points) on 4 vCPUs (AMD EPYC).", "r²SCAN relaxation (16 atoms, 60 k-points, 5 steps): 16 s on 4 vCPUs (AMD EPYC).", "r²SCAN single point with band energies (16 atoms, 60 k-points, bands at 101 k-points): 8 s on 16 vCPUs (AMD EPYC).", "r²SCAN single point with band energies (16 atoms, 60 k-points, bands at 11 k-points): 8 s on 4 vCPUs (AMD EPYC).", "Together these used 5.9 vCPU-minutes."]}}